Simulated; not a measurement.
{"series": "A molecule breaks one of a surface atom's bonds (the etchant: Br₂; the proton's relay: none; the atom's end groups: F₂; the atom's bonds to the solid: 2; the earlier steps: 1 × F₂; the kind of bond: one to the solid)", "what_changes": "the surface and its site", "about": "These values are gathered from the members' own records, and the series may have further members that aren't given here. A pair of members is compared in the methods that have both. The methods disagree on it if two put it in opposite orders, each by more than any stated margin, and it's otherwise too close to tell if one is within that margin. Signs are counted likewise. A percentage is null where the mean size is within the margin. Agreement between methods doesn't show that they're right.", "quantities": [{"quantity": "the barrier from the lowest earlier minimum on the surface to the saddle, in eV", "methods_and_checks": [{"for": ["Ge(100)-(2×1), with one F on each dimer atom; site 1; (*Ge)₂GeF₂; bond to *Ge (a back bond)"], "about": "Plane-wave PAW DFT on slabs in VASP 6.6.1, with no zero-point terms. A learned potential proposed the structures, r²SCAN+rVV10 converged them, and any other method is a single point on those. Where 17 saddles from the same search were set against experiments, mostly for small molecules on silicon and metals, r²SCAN+rVV10's energy from the gas was off by 0.38 eV on average (70% of their mean size), and too low in 16. Against seven measured activation energies of eliminations from silanes, halodisilanes and germanes in the gas, r²SCAN+rVV10 with zero-point terms was off by 0.18 eV on average (8%), and missed our mark on the changes between like reactions (0.28 eV off, or about 100% of their mean size). On those molecules ωB97M-V (7%) and CCSD(T) (5%) met our marks. The highest step of one atom's removal didn't predict the measured activation energies of eight whole etches of Si and SiO₂, and missed our mark. Three of those, all by halogens or their atoms, had a stage for which no path to a stable product was found, and the other five were off by 0.8 eV on average (about 80%). These checks, and any counts of repeated searches, are from calculations in our DFT code, another code. The quickest 26 of 28 steps that were searched afresh in both codes had the same sort of outcome, though in one a search found only a part of the path. Their r²SCAN+rVV10 barriers and other energies differed by a mean 0.018 eV (under 2%), and by at most 0.05 eV but for two reaction energies (0.13 and 0.28 eV), whose searches probably found different products. The other 2 weren't compared. RPBE has no dispersion term, so can put a state that dispersion binds, as it does a large adsorbed molecule, far too high. The methods' agreement is therefore also counted without it."}, {"for": ["Si(100)-(2×1), with one F on each dimer atom; site 1; (*Si)₂SiF₂; bond to *Si (a back bond)", "Si(111), with one F on each top Si atom; site 1; (*Si)₂SiF₂; bond to *Si (a back bond)"], "about": "Plane-wave PAW DFT on slabs in VASP 6.6.1, with no zero-point terms. A learned potential proposed the structures, r²SCAN+rVV10 converged them, and any other method is a single point on those. Where 17 saddles from the same search were set against experiments, mostly for small molecules on silicon and metals, r²SCAN+rVV10's energy from the gas was off by 0.38 eV on average (70% of their mean size), and too low in 16. Against seven measured activation energies of eliminations from silanes, halodisilanes and germanes in the gas, r²SCAN+rVV10 with zero-point terms was off by 0.18 eV on average (8%), and missed our mark on the changes between like reactions (0.28 eV off, or about 100% of their mean size). On those molecules ωB97M-V (7%) and CCSD(T) (5%) met our marks. The highest step of one atom's removal didn't predict the measured activation energies of eight whole etches of Si and SiO₂, and missed our mark. Three of those, all by halogens or their atoms, had a stage for which no path to a stable product was found, and the other five were off by 0.8 eV on average (about 80%). These checks, and any counts of repeated searches, are from calculations in our DFT code, another code. The quickest 26 of 28 steps that were searched afresh in both codes had the same sort of outcome, though in one a search found only a part of the path. Their r²SCAN+rVV10 barriers and other energies differed by a mean 0.018 eV (under 2%), and by at most 0.05 eV but for two reaction energies (0.13 and 0.28 eV), whose searches probably found different products. The other 2 weren't compared. RPBE has no dispersion term, so can put a state that dispersion binds, as it does a large adsorbed molecule, far too high. The methods' agreement is therefore also counted without it. A value “on a cluster” is a hybrid's on the slab, corrected to the named method on a cluster that is cut from it, and so isn't independent of that hybrid's."}], "members": [{"member": "Ge(100)-(2×1), with one F on each dimer atom; site 1; (*Ge)₂GeF₂; bond to *Ge (a back bond)", "note": "No path was found. A search for the etchant's first reaction there has a record of its own."}, {"member": "Si(100)-(2×1), with one F on each dimer atom; site 1; (*Si)₂SiF₂; bond to *Si (a back bond)", "note": "Its own record lists a doubt.", "r²SCAN+rVV10": 0.64, "HSE06-D3(BJ)": 0.85, "rev-vdW-DF2": 0.52, "RPBE": 0.81, "ωB97M-V on a cluster": 1.3}, {"member": "Si(111), with one F on each top Si atom; site 1; (*Si)₂SiF₂; bond to *Si (a back bond)", "note": "Its own record lists a doubt. In the surface before the step F74 lies 1.7 Å under Si46, where it may not get directly from the gas.", "r²SCAN+rVV10": 0.64, "HSE06-D3(BJ)": 0.88, "rev-vdW-DF2": 0.57, "RPBE": 0.93, "ωB97M-V on a cluster": 1.32}], "agreement": {"margin": 0.03, "all methods but RPBE and ωB97M-V on a cluster": {"on_each_member's_sign": {"agree": 2, "disagree": 0}, "on_each_pair's_order": {"agree": 0, "disagree": 0, "too_close_to_tell": 1}}, "all methods": {"on_each_member's_sign": {"agree": 2, "disagree": 0}, "on_each_pair's_order": {"agree": 0, "disagree": 0, "too_close_to_tell": 1}}, "HSE06-D3(BJ) against r²SCAN+rVV10": {"on_each_member's_sign": {"agree": 2, "disagree": 0}, "on_each_pair's_order": {"agree": 0, "disagree": 0, "too_close_to_tell": 1}, "mean_difference": 0.225, "mean_absolute_difference_as_percent_of_the_mean_size": 35.2, "mean_absolute_difference_in_changes_between_members_as_percent_of_their_mean_size": null}, "rev-vdW-DF2 against r²SCAN+rVV10": {"on_each_member's_sign": {"agree": 2, "disagree": 0}, "on_each_pair's_order": {"agree": 0, "disagree": 0, "too_close_to_tell": 1}, "mean_difference": -0.095, "mean_absolute_difference_as_percent_of_the_mean_size": 14.8, "mean_absolute_difference_in_changes_between_members_as_percent_of_their_mean_size": null}, "RPBE against r²SCAN+rVV10": {"on_each_member's_sign": {"agree": 2, "disagree": 0}, "on_each_pair's_order": {"agree": 0, "disagree": 0, "too_close_to_tell": 1}, "mean_difference": 0.23, "mean_absolute_difference_as_percent_of_the_mean_size": 35.9, "mean_absolute_difference_in_changes_between_members_as_percent_of_their_mean_size": null}, "ωB97M-V on a cluster against r²SCAN+rVV10": {"on_each_member's_sign": {"agree": 2, "disagree": 0}, "on_each_pair's_order": {"agree": 0, "disagree": 0, "too_close_to_tell": 1}, "mean_difference": 0.67, "mean_absolute_difference_as_percent_of_the_mean_size": 104.7, "mean_absolute_difference_in_changes_between_members_as_percent_of_their_mean_size": null}}}, {"quantity": "the largest rise on the whole way from the reactants to the products, any desorption included, in eV", "methods_and_checks": [{"for": ["Ge(100)-(2×1), with one F on each dimer atom; site 1; (*Ge)₂GeF₂; bond to *Ge (a back bond)"], "about": "Plane-wave PAW DFT on slabs in VASP 6.6.1, with no zero-point terms. A learned potential proposed the structures, r²SCAN+rVV10 converged them, and any other method is a single point on those. Where 17 saddles from the same search were set against experiments, mostly for small molecules on silicon and metals, r²SCAN+rVV10's energy from the gas was off by 0.38 eV on average (70% of their mean size), and too low in 16. Against seven measured activation energies of eliminations from silanes, halodisilanes and germanes in the gas, r²SCAN+rVV10 with zero-point terms was off by 0.18 eV on average (8%), and missed our mark on the changes between like reactions (0.28 eV off, or about 100% of their mean size). On those molecules ωB97M-V (7%) and CCSD(T) (5%) met our marks. The highest step of one atom's removal didn't predict the measured activation energies of eight whole etches of Si and SiO₂, and missed our mark. Three of those, all by halogens or their atoms, had a stage for which no path to a stable product was found, and the other five were off by 0.8 eV on average (about 80%). These checks, and any counts of repeated searches, are from calculations in our DFT code, another code. The quickest 26 of 28 steps that were searched afresh in both codes had the same sort of outcome, though in one a search found only a part of the path. Their r²SCAN+rVV10 barriers and other energies differed by a mean 0.018 eV (under 2%), and by at most 0.05 eV but for two reaction energies (0.13 and 0.28 eV), whose searches probably found different products. The other 2 weren't compared. RPBE has no dispersion term, so can put a state that dispersion binds, as it does a large adsorbed molecule, far too high. The methods' agreement is therefore also counted without it."}, {"for": ["Si(100)-(2×1), with one F on each dimer atom; site 1; (*Si)₂SiF₂; bond to *Si (a back bond)", "Si(111), with one F on each top Si atom; site 1; (*Si)₂SiF₂; bond to *Si (a back bond)"], "about": "Plane-wave PAW DFT on slabs in VASP 6.6.1, with no zero-point terms. A learned potential proposed the structures, r²SCAN+rVV10 converged them, and any other method is a single point on those. Where 17 saddles from the same search were set against experiments, mostly for small molecules on silicon and metals, r²SCAN+rVV10's energy from the gas was off by 0.38 eV on average (70% of their mean size), and too low in 16. Against seven measured activation energies of eliminations from silanes, halodisilanes and germanes in the gas, r²SCAN+rVV10 with zero-point terms was off by 0.18 eV on average (8%), and missed our mark on the changes between like reactions (0.28 eV off, or about 100% of their mean size). On those molecules ωB97M-V (7%) and CCSD(T) (5%) met our marks. The highest step of one atom's removal didn't predict the measured activation energies of eight whole etches of Si and SiO₂, and missed our mark. Three of those, all by halogens or their atoms, had a stage for which no path to a stable product was found, and the other five were off by 0.8 eV on average (about 80%). These checks, and any counts of repeated searches, are from calculations in our DFT code, another code. The quickest 26 of 28 steps that were searched afresh in both codes had the same sort of outcome, though in one a search found only a part of the path. Their r²SCAN+rVV10 barriers and other energies differed by a mean 0.018 eV (under 2%), and by at most 0.05 eV but for two reaction energies (0.13 and 0.28 eV), whose searches probably found different products. The other 2 weren't compared. RPBE has no dispersion term, so can put a state that dispersion binds, as it does a large adsorbed molecule, far too high. The methods' agreement is therefore also counted without it. A value “on a cluster” is a hybrid's on the slab, corrected to the named method on a cluster that is cut from it, and so isn't independent of that hybrid's."}], "members": [{"member": "Ge(100)-(2×1), with one F on each dimer atom; site 1; (*Ge)₂GeF₂; bond to *Ge (a back bond)", "note": "No path was found. A search for the etchant's first reaction there has a record of its own."}, {"member": "Si(100)-(2×1), with one F on each dimer atom; site 1; (*Si)₂SiF₂; bond to *Si (a back bond)", "note": "Its own record lists a doubt.", "r²SCAN+rVV10": 0.64, "HSE06-D3(BJ)": 0.85, "rev-vdW-DF2": 0.52, "RPBE": 1.0, "ωB97M-V on a cluster": 1.3}, {"member": "Si(111), with one F on each top Si atom; site 1; (*Si)₂SiF₂; bond to *Si (a back bond)", "note": "Its own record lists a doubt. In the surface before the step F74 lies 1.7 Å under Si46, where it may not get directly from the gas.", "r²SCAN+rVV10": 0.64, "HSE06-D3(BJ)": 0.88, "rev-vdW-DF2": 0.57, "RPBE": 1.13, "ωB97M-V on a cluster": 1.32}], "agreement": {"margin": 0.03, "all methods but RPBE and ωB97M-V on a cluster": {"on_each_member's_sign": {"agree": 2, "disagree": 0}, "on_each_pair's_order": {"agree": 0, "disagree": 0, "too_close_to_tell": 1}}, "all methods": {"on_each_member's_sign": {"agree": 2, "disagree": 0}, "on_each_pair's_order": {"agree": 0, "disagree": 0, "too_close_to_tell": 1}}, "HSE06-D3(BJ) against r²SCAN+rVV10": {"on_each_member's_sign": {"agree": 2, "disagree": 0}, "on_each_pair's_order": {"agree": 0, "disagree": 0, "too_close_to_tell": 1}, "mean_difference": 0.225, "mean_absolute_difference_as_percent_of_the_mean_size": 35.2, "mean_absolute_difference_in_changes_between_members_as_percent_of_their_mean_size": null}, "rev-vdW-DF2 against r²SCAN+rVV10": {"on_each_member's_sign": {"agree": 2, "disagree": 0}, "on_each_pair's_order": {"agree": 0, "disagree": 0, "too_close_to_tell": 1}, "mean_difference": -0.095, "mean_absolute_difference_as_percent_of_the_mean_size": 14.8, "mean_absolute_difference_in_changes_between_members_as_percent_of_their_mean_size": null}, "RPBE against r²SCAN+rVV10": {"on_each_member's_sign": {"agree": 2, "disagree": 0}, "on_each_pair's_order": {"agree": 0, "disagree": 0, "too_close_to_tell": 1}, "mean_difference": 0.425, "mean_absolute_difference_as_percent_of_the_mean_size": 66.4, "mean_absolute_difference_in_changes_between_members_as_percent_of_their_mean_size": null}, "ωB97M-V on a cluster against r²SCAN+rVV10": {"on_each_member's_sign": {"agree": 2, "disagree": 0}, "on_each_pair's_order": {"agree": 0, "disagree": 0, "too_close_to_tell": 1}, "mean_difference": 0.67, "mean_absolute_difference_as_percent_of_the_mean_size": 104.7, "mean_absolute_difference_in_changes_between_members_as_percent_of_their_mean_size": null}}}, {"quantity": "the saddle's energy from the gas, in eV", "methods_and_checks": [{"for": ["Ge(100)-(2×1), with one F on each dimer atom; site 1; (*Ge)₂GeF₂; bond to *Ge (a back bond)"], "about": "Plane-wave PAW DFT on slabs in VASP 6.6.1, with no zero-point terms. A learned potential proposed the structures, r²SCAN+rVV10 converged them, and any other method is a single point on those. Where 17 saddles from the same search were set against experiments, mostly for small molecules on silicon and metals, r²SCAN+rVV10's energy from the gas was off by 0.38 eV on average (70% of their mean size), and too low in 16. Against seven measured activation energies of eliminations from silanes, halodisilanes and germanes in the gas, r²SCAN+rVV10 with zero-point terms was off by 0.18 eV on average (8%), and missed our mark on the changes between like reactions (0.28 eV off, or about 100% of their mean size). On those molecules ωB97M-V (7%) and CCSD(T) (5%) met our marks. The highest step of one atom's removal didn't predict the measured activation energies of eight whole etches of Si and SiO₂, and missed our mark. Three of those, all by halogens or their atoms, had a stage for which no path to a stable product was found, and the other five were off by 0.8 eV on average (about 80%). These checks, and any counts of repeated searches, are from calculations in our DFT code, another code. The quickest 26 of 28 steps that were searched afresh in both codes had the same sort of outcome, though in one a search found only a part of the path. Their r²SCAN+rVV10 barriers and other energies differed by a mean 0.018 eV (under 2%), and by at most 0.05 eV but for two reaction energies (0.13 and 0.28 eV), whose searches probably found different products. The other 2 weren't compared. RPBE has no dispersion term, so can put a state that dispersion binds, as it does a large adsorbed molecule, far too high. The methods' agreement is therefore also counted without it."}, {"for": ["Si(100)-(2×1), with one F on each dimer atom; site 1; (*Si)₂SiF₂; bond to *Si (a back bond)", "Si(111), with one F on each top Si atom; site 1; (*Si)₂SiF₂; bond to *Si (a back bond)"], "about": "Plane-wave PAW DFT on slabs in VASP 6.6.1, with no zero-point terms. A learned potential proposed the structures, r²SCAN+rVV10 converged them, and any other method is a single point on those. Where 17 saddles from the same search were set against experiments, mostly for small molecules on silicon and metals, r²SCAN+rVV10's energy from the gas was off by 0.38 eV on average (70% of their mean size), and too low in 16. Against seven measured activation energies of eliminations from silanes, halodisilanes and germanes in the gas, r²SCAN+rVV10 with zero-point terms was off by 0.18 eV on average (8%), and missed our mark on the changes between like reactions (0.28 eV off, or about 100% of their mean size). On those molecules ωB97M-V (7%) and CCSD(T) (5%) met our marks. The highest step of one atom's removal didn't predict the measured activation energies of eight whole etches of Si and SiO₂, and missed our mark. Three of those, all by halogens or their atoms, had a stage for which no path to a stable product was found, and the other five were off by 0.8 eV on average (about 80%). These checks, and any counts of repeated searches, are from calculations in our DFT code, another code. The quickest 26 of 28 steps that were searched afresh in both codes had the same sort of outcome, though in one a search found only a part of the path. Their r²SCAN+rVV10 barriers and other energies differed by a mean 0.018 eV (under 2%), and by at most 0.05 eV but for two reaction energies (0.13 and 0.28 eV), whose searches probably found different products. The other 2 weren't compared. RPBE has no dispersion term, so can put a state that dispersion binds, as it does a large adsorbed molecule, far too high. The methods' agreement is therefore also counted without it. A value “on a cluster” is a hybrid's on the slab, corrected to the named method on a cluster that is cut from it, and so isn't independent of that hybrid's."}], "members": [{"member": "Ge(100)-(2×1), with one F on each dimer atom; site 1; (*Ge)₂GeF₂; bond to *Ge (a back bond)", "note": "No path was found. A search for the etchant's first reaction there has a record of its own."}, {"member": "Si(100)-(2×1), with one F on each dimer atom; site 1; (*Si)₂SiF₂; bond to *Si (a back bond)", "note": "Its own record lists a doubt.", "r²SCAN+rVV10": 0.37, "HSE06-D3(BJ)": 0.57, "rev-vdW-DF2": 0.28, "RPBE": 1.0, "ωB97M-V on a cluster": 1.04}, {"member": "Si(111), with one F on each top Si atom; site 1; (*Si)₂SiF₂; bond to *Si (a back bond)", "note": "Its own record lists a doubt. In the surface before the step F74 lies 1.7 Å under Si46, where it may not get directly from the gas.", "r²SCAN+rVV10": 0.42, "HSE06-D3(BJ)": 0.63, "rev-vdW-DF2": 0.36, "RPBE": 1.13, "ωB97M-V on a cluster": 1.11}], "agreement": {"margin": 0.03, "all methods but RPBE and ωB97M-V on a cluster": {"on_each_member's_sign": {"agree": 2, "disagree": 0}, "on_each_pair's_order": {"agree": 1, "disagree": 0}}, "all methods": {"on_each_member's_sign": {"agree": 2, "disagree": 0}, "on_each_pair's_order": {"agree": 1, "disagree": 0}}, "HSE06-D3(BJ) against r²SCAN+rVV10": {"on_each_member's_sign": {"agree": 2, "disagree": 0}, "on_each_pair's_order": {"agree": 1, "disagree": 0}, "mean_difference": 0.205, "mean_absolute_difference_as_percent_of_the_mean_size": 51.9, "mean_absolute_difference_in_changes_between_members_as_percent_of_their_mean_size": 20.0}, "rev-vdW-DF2 against r²SCAN+rVV10": {"on_each_member's_sign": {"agree": 2, "disagree": 0}, "on_each_pair's_order": {"agree": 1, "disagree": 0}, "mean_difference": -0.075, "mean_absolute_difference_as_percent_of_the_mean_size": 19.0, "mean_absolute_difference_in_changes_between_members_as_percent_of_their_mean_size": 60.0}, "RPBE against r²SCAN+rVV10": {"on_each_member's_sign": {"agree": 2, "disagree": 0}, "on_each_pair's_order": {"agree": 1, "disagree": 0}, "mean_difference": 0.67, "mean_absolute_difference_as_percent_of_the_mean_size": 169.6, "mean_absolute_difference_in_changes_between_members_as_percent_of_their_mean_size": 160.0}, "ωB97M-V on a cluster against r²SCAN+rVV10": {"on_each_member's_sign": {"agree": 2, "disagree": 0}, "on_each_pair's_order": {"agree": 1, "disagree": 0}, "mean_difference": 0.68, "mean_absolute_difference_as_percent_of_the_mean_size": 172.2, "mean_absolute_difference_in_changes_between_members_as_percent_of_their_mean_size": 40.0}}}, {"quantity": "the adsorption energy, in eV", "methods_and_checks": [{"for": ["Ge(100)-(2×1), with one F on each dimer atom; site 1; (*Ge)₂GeF₂; bond to *Ge (a back bond)"], "about": "Plane-wave PAW DFT on slabs in VASP 6.6.1, with no zero-point terms. A learned potential proposed the structures, r²SCAN+rVV10 converged them, and any other method is a single point on those. Where 17 saddles from the same search were set against experiments, mostly for small molecules on silicon and metals, r²SCAN+rVV10's energy from the gas was off by 0.38 eV on average (70% of their mean size), and too low in 16. Against seven measured activation energies of eliminations from silanes, halodisilanes and germanes in the gas, r²SCAN+rVV10 with zero-point terms was off by 0.18 eV on average (8%), and missed our mark on the changes between like reactions (0.28 eV off, or about 100% of their mean size). On those molecules ωB97M-V (7%) and CCSD(T) (5%) met our marks. The highest step of one atom's removal didn't predict the measured activation energies of eight whole etches of Si and SiO₂, and missed our mark. Three of those, all by halogens or their atoms, had a stage for which no path to a stable product was found, and the other five were off by 0.8 eV on average (about 80%). These checks, and any counts of repeated searches, are from calculations in our DFT code, another code. The quickest 26 of 28 steps that were searched afresh in both codes had the same sort of outcome, though in one a search found only a part of the path. Their r²SCAN+rVV10 barriers and other energies differed by a mean 0.018 eV (under 2%), and by at most 0.05 eV but for two reaction energies (0.13 and 0.28 eV), whose searches probably found different products. The other 2 weren't compared. RPBE has no dispersion term, so can put a state that dispersion binds, as it does a large adsorbed molecule, far too high. The methods' agreement is therefore also counted without it."}, {"for": ["Si(100)-(2×1), with one F on each dimer atom; site 1; (*Si)₂SiF₂; bond to *Si (a back bond)", "Si(111), with one F on each top Si atom; site 1; (*Si)₂SiF₂; bond to *Si (a back bond)"], "about": "Plane-wave PAW DFT on slabs in VASP 6.6.1, with no zero-point terms. A learned potential proposed the structures, r²SCAN+rVV10 converged them, and any other method is a single point on those. Where 17 saddles from the same search were set against experiments, mostly for small molecules on silicon and metals, r²SCAN+rVV10's energy from the gas was off by 0.38 eV on average (70% of their mean size), and too low in 16. Against seven measured activation energies of eliminations from silanes, halodisilanes and germanes in the gas, r²SCAN+rVV10 with zero-point terms was off by 0.18 eV on average (8%), and missed our mark on the changes between like reactions (0.28 eV off, or about 100% of their mean size). On those molecules ωB97M-V (7%) and CCSD(T) (5%) met our marks. The highest step of one atom's removal didn't predict the measured activation energies of eight whole etches of Si and SiO₂, and missed our mark. Three of those, all by halogens or their atoms, had a stage for which no path to a stable product was found, and the other five were off by 0.8 eV on average (about 80%). These checks, and any counts of repeated searches, are from calculations in our DFT code, another code. The quickest 26 of 28 steps that were searched afresh in both codes had the same sort of outcome, though in one a search found only a part of the path. Their r²SCAN+rVV10 barriers and other energies differed by a mean 0.018 eV (under 2%), and by at most 0.05 eV but for two reaction energies (0.13 and 0.28 eV), whose searches probably found different products. The other 2 weren't compared. RPBE has no dispersion term, so can put a state that dispersion binds, as it does a large adsorbed molecule, far too high. The methods' agreement is therefore also counted without it. A value “on a cluster” is a hybrid's on the slab, corrected to the named method on a cluster that is cut from it, and so isn't independent of that hybrid's."}], "members": [{"member": "Ge(100)-(2×1), with one F on each dimer atom; site 1; (*Ge)₂GeF₂; bond to *Ge (a back bond)", "note": "Its own record lists a doubt. A search for the etchant's first reaction there has a record of its own.", "r²SCAN+rVV10": -0.33, "HSE06-D3(BJ)": -0.29, "rev-vdW-DF2": -0.24, "RPBE": 0.47}, {"member": "Si(100)-(2×1), with one F on each dimer atom; site 1; (*Si)₂SiF₂; bond to *Si (a back bond)", "note": "Its own record lists a doubt.", "r²SCAN+rVV10": -0.27, "HSE06-D3(BJ)": -0.28, "rev-vdW-DF2": -0.24, "RPBE": 0.19, "ωB97M-V on a cluster": -0.26}, {"member": "Si(111), with one F on each top Si atom; site 1; (*Si)₂SiF₂; bond to *Si (a back bond)", "note": "Its own record lists a doubt. In the surface before the step F74 lies 1.7 Å under Si46, where it may not get directly from the gas.", "r²SCAN+rVV10": -0.23, "HSE06-D3(BJ)": -0.24, "rev-vdW-DF2": -0.21, "RPBE": 0.2, "ωB97M-V on a cluster": -0.21}], "agreement": {"margin": 0.03, "all methods but RPBE and ωB97M-V on a cluster": {"on_each_member's_sign": {"agree": 3, "disagree": 0}, "on_each_pair's_order": {"agree": 0, "disagree": 0, "too_close_to_tell": 3}}, "all methods": {"on_each_member's_sign": {"agree": 0, "disagree": 3}, "on_each_pair's_order": {"agree": 0, "disagree": 2, "too_close_to_tell": 1}}, "HSE06-D3(BJ) against r²SCAN+rVV10": {"on_each_member's_sign": {"agree": 3, "disagree": 0}, "on_each_pair's_order": {"agree": 2, "disagree": 0, "too_close_to_tell": 1}, "mean_difference": 0.00667, "mean_absolute_difference_as_percent_of_the_mean_size": 7.2, "mean_absolute_difference_in_changes_between_members_as_percent_of_their_mean_size": 50.0}, "rev-vdW-DF2 against r²SCAN+rVV10": {"on_each_member's_sign": {"agree": 3, "disagree": 0}, "on_each_pair's_order": {"agree": 0, "disagree": 0, "too_close_to_tell": 3}, "mean_difference": 0.0467, "mean_absolute_difference_as_percent_of_the_mean_size": 16.9, "mean_absolute_difference_in_changes_between_members_as_percent_of_their_mean_size": 70.0}, "RPBE against r²SCAN+rVV10": {"on_each_member's_sign": {"agree": 0, "disagree": 3}, "on_each_pair's_order": {"agree": 0, "disagree": 2, "too_close_to_tell": 1}, "mean_difference": 0.563, "mean_absolute_difference_as_percent_of_the_mean_size": 203.6, "mean_absolute_difference_in_changes_between_members_as_percent_of_their_mean_size": 370.0}, "ωB97M-V on a cluster against r²SCAN+rVV10": {"on_each_member's_sign": {"agree": 2, "disagree": 0}, "on_each_pair's_order": {"agree": 1, "disagree": 0}, "mean_difference": 0.015, "mean_absolute_difference_as_percent_of_the_mean_size": 6.0, "mean_absolute_difference_in_changes_between_members_as_percent_of_their_mean_size": 25.0}}}, {"quantity": "the reaction energy, in eV", "methods_and_checks": [{"for": ["Ge(100)-(2×1), with one F on each dimer atom; site 1; (*Ge)₂GeF₂; bond to *Ge (a back bond)"], "about": "Plane-wave PAW DFT on slabs in VASP 6.6.1, with no zero-point terms. A learned potential proposed the structures, r²SCAN+rVV10 converged them, and any other method is a single point on those. Where 17 saddles from the same search were set against experiments, mostly for small molecules on silicon and metals, r²SCAN+rVV10's energy from the gas was off by 0.38 eV on average (70% of their mean size), and too low in 16. Against seven measured activation energies of eliminations from silanes, halodisilanes and germanes in the gas, r²SCAN+rVV10 with zero-point terms was off by 0.18 eV on average (8%), and missed our mark on the changes between like reactions (0.28 eV off, or about 100% of their mean size). On those molecules ωB97M-V (7%) and CCSD(T) (5%) met our marks. The highest step of one atom's removal didn't predict the measured activation energies of eight whole etches of Si and SiO₂, and missed our mark. Three of those, all by halogens or their atoms, had a stage for which no path to a stable product was found, and the other five were off by 0.8 eV on average (about 80%). These checks, and any counts of repeated searches, are from calculations in our DFT code, another code. The quickest 26 of 28 steps that were searched afresh in both codes had the same sort of outcome, though in one a search found only a part of the path. Their r²SCAN+rVV10 barriers and other energies differed by a mean 0.018 eV (under 2%), and by at most 0.05 eV but for two reaction energies (0.13 and 0.28 eV), whose searches probably found different products. The other 2 weren't compared. RPBE has no dispersion term, so can put a state that dispersion binds, as it does a large adsorbed molecule, far too high. The methods' agreement is therefore also counted without it."}, {"for": ["Si(100)-(2×1), with one F on each dimer atom; site 1; (*Si)₂SiF₂; bond to *Si (a back bond)", "Si(111), with one F on each top Si atom; site 1; (*Si)₂SiF₂; bond to *Si (a back bond)"], "about": "Plane-wave PAW DFT on slabs in VASP 6.6.1, with no zero-point terms. A learned potential proposed the structures, r²SCAN+rVV10 converged them, and any other method is a single point on those. Where 17 saddles from the same search were set against experiments, mostly for small molecules on silicon and metals, r²SCAN+rVV10's energy from the gas was off by 0.38 eV on average (70% of their mean size), and too low in 16. Against seven measured activation energies of eliminations from silanes, halodisilanes and germanes in the gas, r²SCAN+rVV10 with zero-point terms was off by 0.18 eV on average (8%), and missed our mark on the changes between like reactions (0.28 eV off, or about 100% of their mean size). On those molecules ωB97M-V (7%) and CCSD(T) (5%) met our marks. The highest step of one atom's removal didn't predict the measured activation energies of eight whole etches of Si and SiO₂, and missed our mark. Three of those, all by halogens or their atoms, had a stage for which no path to a stable product was found, and the other five were off by 0.8 eV on average (about 80%). These checks, and any counts of repeated searches, are from calculations in our DFT code, another code. The quickest 26 of 28 steps that were searched afresh in both codes had the same sort of outcome, though in one a search found only a part of the path. Their r²SCAN+rVV10 barriers and other energies differed by a mean 0.018 eV (under 2%), and by at most 0.05 eV but for two reaction energies (0.13 and 0.28 eV), whose searches probably found different products. The other 2 weren't compared. RPBE has no dispersion term, so can put a state that dispersion binds, as it does a large adsorbed molecule, far too high. The methods' agreement is therefore also counted without it. A value “on a cluster” is a hybrid's on the slab, corrected to the named method on a cluster that is cut from it, and so isn't independent of that hybrid's."}], "members": [{"member": "Ge(100)-(2×1), with one F on each dimer atom; site 1; (*Ge)₂GeF₂; bond to *Ge (a back bond)", "note": "Its own record lists a doubt. A search for the etchant's first reaction there has a record of its own. It's to the lowest product found. The first search's product gives -1.34 eV in r²SCAN+rVV10. In the lowest product one of the etchant's atoms bridges two others.", "r²SCAN+rVV10": -1.8, "HSE06-D3(BJ)": -1.66, "rev-vdW-DF2": -1.53, "RPBE": -0.47}, {"member": "Si(100)-(2×1), with one F on each dimer atom; site 1; (*Si)₂SiF₂; bond to *Si (a back bond)", "note": "Its own record lists a doubt. It's to the lowest product found. The path's own is -1.43 eV in r²SCAN+rVV10. ", "r²SCAN+rVV10": -1.82, "HSE06-D3(BJ)": -1.77, "rev-vdW-DF2": -1.57, "RPBE": -0.46}, {"member": "Si(111), with one F on each top Si atom; site 1; (*Si)₂SiF₂; bond to *Si (a back bond)", "note": "Its own record lists a doubt. In the surface before the step F74 lies 1.7 Å under Si46, where it may not get directly from the gas. It's to the lowest product found, which is at another bond or site than the path. The path's own is -1.20 eV in r²SCAN+rVV10. The lowest product also has Si46–F74 parted, which its energy includes.", "r²SCAN+rVV10": -1.33, "HSE06-D3(BJ)": -1.2, "rev-vdW-DF2": -1.13, "RPBE": -0.18}], "agreement": {"margin": 0.03, "all methods but RPBE": {"on_each_member's_sign": {"agree": 3, "disagree": 0}, "on_each_pair's_order": {"agree": 2, "disagree": 0, "too_close_to_tell": 1}}, "all methods": {"on_each_member's_sign": {"agree": 3, "disagree": 0}, "on_each_pair's_order": {"agree": 2, "disagree": 0, "too_close_to_tell": 1}}, "HSE06-D3(BJ) against r²SCAN+rVV10": {"on_each_member's_sign": {"agree": 3, "disagree": 0}, "on_each_pair's_order": {"agree": 2, "disagree": 0, "too_close_to_tell": 1}, "mean_difference": 0.107, "mean_absolute_difference_as_percent_of_the_mean_size": 6.5, "mean_absolute_difference_in_changes_between_members_as_percent_of_their_mean_size": 18.4}, "rev-vdW-DF2 against r²SCAN+rVV10": {"on_each_member's_sign": {"agree": 3, "disagree": 0}, "on_each_pair's_order": {"agree": 2, "disagree": 0, "too_close_to_tell": 1}, "mean_difference": 0.24, "mean_absolute_difference_as_percent_of_the_mean_size": 14.5, "mean_absolute_difference_in_changes_between_members_as_percent_of_their_mean_size": 14.3}, "RPBE against r²SCAN+rVV10": {"on_each_member's_sign": {"agree": 3, "disagree": 0}, "on_each_pair's_order": {"agree": 2, "disagree": 0, "too_close_to_tell": 1}, "mean_difference": 1.28, "mean_absolute_difference_as_percent_of_the_mean_size": 77.6, "mean_absolute_difference_in_changes_between_members_as_percent_of_their_mean_size": 42.9}}}]}